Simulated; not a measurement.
{"formula": "Hf3Ni2AuZn3", "space_group": "P-62m", "property": "optical response and colour of a metal", "method": {"name": "r²SCAN", "program": "dft", "known_error": "In our tests on 21 metals, its reflectance near 633 nm missed the measured one by 4 percentage points in the median, but by 19 to 28 in copper, TiN and AuAl₂, and in an earlier test by 38 in VN."}, "notes": ["The spectrum is that of independent particles, without local fields or spin–orbit coupling. The free electrons' damping isn't calculated, but taken as 0.1 eV. The transitions between bands are smeared by 0.1 eV, and their lifetimes, which would smooth peaks and dips, are left out.", "A reflectance is a flat surface's at normal incidence, and the colour is that of its mirror reflection in daylight. They and ε are means over polarisations. The film is free-standing and has that mean ε, and the sunlight is AM1.5G. The sphere is far smaller than the wavelength, and a value for a range is a mean over photon energy. The dip is the lowest clear local minimum from 390 to 750 nm, and its place is only rough.", "The lowest plasmon is taken as the first energy at which ε₁ rises through zero with an ε₂ under 2, or under 5 if that zero is sharp. The strongest peak of energy loss can lie far higher. Over 8 eV ε₁ often grazes zero, so the plasmon can be many eV wide, and another zero could have counted. Its energy hasn't been tested against measurement."], "structure": {"cell": {"a": 6.985, "c": 3.399}, "sites": [["Hf", "3f", 0.4092, 0, 0], ["Ni", "2d", "1/3", "2/3", 0.5], ["Au", "1a", 0, 0, 0], ["Zn", "3g", 0.7208, 0, 0.5]], "relaxed_in": "r²SCAN", "starting_structure": "a calculated one from the Open Quantum Materials Database"}, "values": {"unscreened_plasma_energy_of_free_electrons_eV": 3.74, "least_unscreened_plasma_energy_over_polarisations_eV": 2.58, "polarisation_of_plasmon_and_onset": "along c", "lowest_plasmon_eV": 14.29, "interband_onset_eV": null, "reflectance_percent": {"450 nm": 58, "550 nm": 61, "633 nm": 53, "650 nm": 51}, "permittivity_at_633_nm": {"ε1": 15, "ε2": 26}, "dip_in_reflectance": {"wavelength_nm": 700, "reflectance_percent": 48}, "interband_ε2": {"0.5 eV": 64, "0.75 eV": 39, "1 eV": 21, "1.25 eV": 16, "1.5 eV": 19, "2 eV": 28, "3 eV": 13, "5 eV": 8.2}, "colour_CIELAB": {"L*": 81, "a*": -4, "b*": 2, "C*": 4}, "sunlight_absorbed_by_an_opaque_piece_percent": 44, "daylight_through_a_10_nm_film_percent": 14, "width_of_hyperbolic_range_eV": 0.0, "absorption_of_a_small_sphere_in_water_um2_per_um3": {"400 to 700 nm": 12, "700 to 1350 nm": 5.9}, "mean_interband_ε2_from_800_to_2500_nm": 28}, "ground_state": {"method": "r²SCAN", "program": "dft", "energy_above_hull_meV_per_atom": 0, "magnetic_order": "none"}, "notes_on_the_results": {"notes": ["The free electrons' plasma energy is 3.74 eV (2.6 across c and 5.4 along c). The plasmon is given for light polarised along c, where the crystal conducts best. That polarisation's ε₁ first rises through zero at 1.47 eV, but with an ε₂ of 16 that is too damped to count as a plasmon. The lowest zero that is sharp, or has little loss, is the plasmon at 14.29 eV.", "Up to 8 eV, the mean ε₂ of the transitions between bands has local peaks of 34 at 2.2 eV and 9.3 at 5.7 eV. For light polarised along c, the ε₂ of the transitions between bands is already over 1 at 0.3 eV, the lowest energy that is looked at, so no onset is given. A clear window, in which it stays under 1 just above the plasmon, is looked for only where the plasmon lies under 5 eV.", "At 633 nm, depending on the polarisation, it reflects 55% across c and 48% along c, a contrast of 7 points.", "Between 0.5 and 5 eV, a small sphere of it in water absorbs with its most prominent peak at 1.68 eV, where its cross-section for each volume is 6.8 μm² per μm³ and ε is 3.3 + 14i for the polarisation that absorbs most. By 5 eV that cross-section has risen further, to 54. The sphere's plasmon needs ε₁ near −3.5 and a small ε₂.", "From 1.10 eV to 1.46 eV, ε₁ is negative for one polarisation and positive for another, and that is the widest of several such stretches. But to count as hyperbolic it has to be larger in size than ε₂ in both, and no such range is 0.05 eV wide. Within that stretch it comes nearest at 1.19 eV, where ε is 6.3 + 16i across c and −6.5 + 16i along c."]}, "run_times": {"this_property": ["r²SCAN single point with independent-particle optics (9 atoms, 637 k-points, 156 bands, k·p interpolation between the k-points): 2.2 min on 4 vCPUs (AMD EPYC)."]}}